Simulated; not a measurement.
{"material": "amorphous Si₇₆Zr₂₄ oxynitride with 76% N", "family": "silicate glasses and oxynitrides", "design": {"base": "Si", "second": "Zr", "second_percent": 24, "third": null, "third_percent": 0, "fourth": null, "fourth_percent": 0, "nitrogen": 76}, "nominal_atomic_percent": {"N": 44.97, "O": 14.2, "Si": 31.03, "Zr": 9.8}, "method": "One cell of this glass, which learned potentials quenched from the melt and DFT then relaxed. One cell's values scatter about the glass's. Springs kept the hot anions from pairing. So fast a quench leaves more disorder than a real glass has, and the composition may really crystallise or unmix. VASP then calculated the cells in r²SCAN+rVV10 at one k-point, without spin. A cell counts as relaxed if no force is over 0.15 eV/Å. A learned potential proposes how the ions follow a strain or a field, and directions in which it slides are pinned. That can leave one cell's modulus a fifth too high. The moduli are Voigt's averages, an upper bound. Neighbours are counted within 1.32 times the cation's usual distance to its three nearest anions, and their means are over the cations. The mean bond length averages each kind of bond's median. The formation energy is from the elements' crystals and molecules, whose runs had their own cutoff and k-meshes, with no correction. The electrons' responses are plain r²SCAN's. The spectrum is of independent electrons on a finer mesh, with the empty bands raised by HSE06's shift. Tauc's line is fitted where α is 30,000 to 200,000 per cm, and no gap is given where it ends well below the cells' lowest transitions. The index is at 633 nm, from ε∞ in a finite field, with that spectrum's dispersion.", "check_against_measurements": {"summary": "Against measurements on dense films and bulk glasses of oxides and oxynitrides, this method's mean error, and its root-mean-square error in a change, were: density 1% low and 5% (45 cases); Young's modulus 18% low and 21% (29 cases); index 1% high and 3% (34 cases); dielectric constant κ 3% low and 37% (76 cases); Tauc gap 13% low and 23% (31 cases, and 1 with no value). Over amorphous materials of all sorts, they were 1% high and 2% for 50 bond lengths, and 1% high and 13% for 53 coordination numbers. No formation energy or thermal conductivity was compared.", "properties": {"density": {"bar": "met", "least_change_taken_as_resolved": "12%"}, "Young's modulus": {"bar": "missed, with an error in a change of 21% (23% among films), against a bar of 11% and 64% for predicting no change", "least_change_taken_as_resolved": "26%"}, "refractive index": {"bar": "missed, with an error in a change of 4.1% among films, against a bar of 3.5% and 19% for predicting no change", "least_change_taken_as_resolved": "7%"}, "dielectric constant κ": {"bar": "missed, with an error in a change of 37% (45% among films), against a bar of 15% and 90% for predicting no change", "least_change_taken_as_resolved": "45%"}, "Tauc gap": {"bar": "missed, with an error in a change of 23%, against a bar of 9% and 39% for predicting no change", "least_change_taken_as_resolved": "26%"}, "mean bond length": {"bar": "missed, with an error in a change of 2.7% among films, against a bar of 2% and 22% for predicting no change", "least_change_taken_as_resolved": "4%"}, "mean coordination number": {"bar": "missed, with an error in a change of 13% (15% among films), against a bar of 10% and 69% for predicting no change", "least_change_taken_as_resolved": "17%"}}}, "atoms_in_the_cell": {"N": 44, "O": 14, "Si": 30, "Zr": 10}, "density_g_per_cm3": 3.55, "youngs_modulus_gpa": 168.661, "mean_coordination": 4.5, "mean_bond_length_angstrom": 1.886, "formation_energy_ev_per_atom": -1.62, "bulk_modulus_gpa": 120.368, "shear_modulus_gpa": 66.587, "failures": [], "structure_from_the_learned_potential": {"cubic_cell_side_angstrom": 10.675, "positions_angstrom": {"N": [[3.958, 0.791, 3.882], [5.427, 4.52, 4.683], [2.436, 8.676, 6.303], [1.54, 5.885, 2.874], [8.678, 10.422, 9.197], [6.104, 3.99, 0.284], [7.534, 1.946, 0.909], [8.839, 6.717, 1.998], [10.387, 9.256, 3.197], [4.411, 1.361, 1.164], [4.988, 4.853, 9.008], [4.974, 8.994, 5.744], [7.851, 3.056, 5.285], [8.326, 10.047, 1.357], [0.655, 7.43, 8.188], [9.515, 1.041, 6.333], [5.355, 0.749, 6.439], [4.034, 1.367, 8.948], [7.721, 9.005, 3.875], [8.086, 6.415, 4.743], [0.241, 6.027, 0.284], [5.479, 9.69, 2.65], [4.25, 6.161, 6.653], [4.488, 7.605, 9.047], [1.662, 0.735, 2.335], [7.45, 4.295, 2.83], [0.486, 6.044, 5.514], [3.928, 5.766, 1.133], [10.47, 3.081, 4.66], [2.727, 4.443, 4.984], [8.762, 0.966, 3.429], [2.396, 9.595, 8.864], [5.971, 9.845, 8.555], [0.078, 9.938, 7.402], [6.692, 6.953, 8.166], [10.135, 0.873, 0.68], [1.249, 0.393, 4.84], [9.282, 5.774, 7.297], [3.483, 3.456, 2.717], [1.965, 1.338, 10.287], [7.666, 9.502, 6.466], [0.881, 3.1, 1.685], [10.596, 8.667, 0.141], [2.016, 1.066, 7.166]], "O": [[8.768, 4.32, 0.568], [9.679, 8.105, 6.001], [6.679, 8.642, 10.581], [2.193, 7.394, 10.376], [2.115, 8.935, 2.891], [6.323, 2.294, 8.643], [8.598, 6.575, 9.88], [3.229, 6.957, 4.469], [3.967, 9.268, 0.323], [6.194, 6.642, 2.745], [5.995, 2.141, 3.424], [7.674, 4.424, 8.63], [3.348, 3.606, 10.555], [4.453, 3.267, 6.896]], "Si": [[1.109, 10.185, 3.394], [8.212, 8.109, 5.301], [0.608, 7.38, 9.914], [6.348, 3.834, 9.262], [3.777, 7.691, 5.879], [3.564, 1.969, 10.498], [0.536, 0.588, 6.4], [6.066, 8.255, 9.12], [7.455, 3.603, 1.232], [9.625, 10.027, 10.664], [0.971, 1.548, 0.985], [10.462, 6.872, 6.804], [1.407, 8.898, 7.639], [2.449, 0.644, 8.767], [9.226, 5.859, 0.532], [3.267, 8.476, 9.807], [5.037, 6.282, 8.135], [4.192, 4.527, 5.869], [8.745, 1.122, 1.648], [4.591, 4.752, 0.028], [5.005, 1.928, 7.644], [9.057, 10.314, 7.391], [4.421, 2.082, 2.739], [1.837, 5.832, 4.583], [8.088, 5.983, 8.442], [7.694, 6.0, 3.131], [8.897, 9.926, 3.121], [5.993, 9.855, 6.879], [6.668, 3.518, 4.189], [9.157, 2.002, 4.918]], "Zr": [[6.772, 8.405, 1.929], [6.872, 0.208, 10.131], [1.608, 2.621, 3.679], [9.324, 4.76, 5.463], [0.356, 7.556, 2.115], [6.086, 0.06, 4.244], [1.865, 4.785, 1.144], [3.58, 10.199, 2.005], [3.268, 10.647, 5.726], [4.175, 5.394, 3.146]]}}, "structure_relaxed_by_dft": {"cubic_cell_side_angstrom": 10.668, "positions_angstrom": {"N": [[3.954, 0.776, 3.864], [5.427, 4.528, 4.677], [2.446, 8.678, 6.295], [1.535, 5.881, 2.873], [8.662, 10.404, 9.185], [6.113, 4.01, 0.284], [7.516, 1.933, 0.897], [8.815, 6.709, 1.992], [10.375, 9.232, 3.206], [4.423, 1.36, 1.161], [4.972, 4.855, 9.004], [4.976, 9.007, 5.716], [7.861, 3.062, 5.271], [8.316, 10.026, 1.353], [0.683, 7.422, 8.184], [9.5, 1.015, 6.312], [5.332, 0.755, 6.441], [4.009, 1.398, 8.936], [7.703, 8.989, 3.881], [8.095, 6.399, 4.746], [0.248, 6.024, 0.289], [5.485, 9.675, 2.627], [4.254, 6.165, 6.635], [4.477, 7.615, 9.024], [1.655, 0.716, 2.323], [7.447, 4.274, 2.825], [0.481, 6.035, 5.513], [3.93, 5.794, 1.134], [10.478, 3.057, 4.671], [2.719, 4.437, 4.984], [8.735, 0.948, 3.43], [2.397, 9.605, 8.866], [5.962, 9.856, 8.553], [0.086, 9.937, 7.408], [6.684, 6.951, 8.158], [10.121, 0.869, 0.683], [1.255, 0.403, 4.83], [9.29, 5.771, 7.309], [3.496, 3.471, 2.705], [1.957, 1.355, 10.287], [7.659, 9.49, 6.464], [0.869, 3.093, 1.713], [10.58, 8.658, 0.145], [2.007, 1.067, 7.155]], "O": [[8.78, 4.302, 0.568], [9.663, 8.098, 6.026], [6.674, 8.628, 10.574], [2.19, 7.428, 10.406], [2.11, 8.916, 2.865], [6.315, 2.277, 8.659], [8.59, 6.555, 9.878], [3.224, 6.956, 4.459], [4.004, 9.295, 0.3], [6.184, 6.61, 2.759], [5.987, 2.135, 3.433], [7.645, 4.419, 8.584], [3.348, 3.614, 10.57], [4.465, 3.278, 6.886]], "Si": [[1.096, 10.179, 3.387], [8.203, 8.098, 5.301], [0.611, 7.376, 9.911], [6.335, 3.833, 9.254], [3.782, 7.692, 5.864], [3.562, 1.973, 10.5], [0.529, 0.589, 6.392], [6.06, 8.259, 9.107], [7.456, 3.593, 1.224], [9.613, 10.023, 10.651], [0.958, 1.549, 0.993], [10.468, 6.868, 6.805], [1.42, 8.902, 7.635], [2.435, 0.663, 8.766], [9.227, 5.849, 0.542], [3.273, 8.489, 9.804], [5.024, 6.281, 8.127], [4.188, 4.531, 5.857], [8.728, 1.117, 1.651], [4.596, 4.768, 0.036], [4.995, 1.933, 7.639], [9.053, 10.293, 7.392], [4.417, 2.088, 2.735], [1.833, 5.822, 4.584], [8.078, 5.981, 8.438], [7.702, 5.974, 3.13], [8.879, 9.898, 3.115], [5.99, 9.859, 6.874], [6.66, 3.516, 4.19], [9.148, 1.987, 4.907]], "Zr": [[6.765, 8.356, 1.917], [6.854, 0.21, 10.135], [1.606, 2.603, 3.693], [9.318, 4.745, 5.496], [0.422, 7.588, 2.102], [6.091, 0.038, 4.221], [1.863, 4.767, 1.152], [3.582, 10.19, 1.989], [3.275, 10.659, 5.717], [4.194, 5.422, 3.139]]}}, "run_times": ["melt and quench on the learned potential PET-MAD-S 1.6 (with VASP's single points, to correct its pressure), 6 runs (98 atoms): 4,776 to 6,876 s each on 4 vCPUs (AMD EPYC, Intel Xeon).", "r²SCAN+rVV10 relaxation in VASP, 6 runs (98 atoms): 197 to 542 s each on 16 vCPUs (AMD EPYC, Intel Xeon).", "r²SCAN response to a field in VASP, 4 runs (98 atoms): 767 to 1,526 s each on 16 vCPUs (AMD EPYC, Intel Xeon).", "r²SCAN+rVV10 force constants in VASP, 4 runs (98 atoms): 515 to 643 s each on 16 vCPUs (AMD EPYC).", "r²SCAN+rVV10 elastic constants in VASP, 6 runs (98 atoms): 621 to 1,432 s each on 16 vCPUs (AMD EPYC, Intel Xeon).", "HSE06 levels in VASP, 4 runs (98 atoms): 146 to 770 s each on 16 vCPUs (AMD EPYC, Intel Xeon).", "r²SCAN optical spectrum in VASP, 4 runs (98 atoms): 420 to 660 s each on 16 vCPUs (AMD EPYC, Intel Xeon)."]}